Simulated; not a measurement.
{"formula": "La5Ga2P", "space_group": "Pnma", "property": "Bader charges", "method": {"name": "r²SCAN, with Bader's analysis of the density", "program": "our DFT code", "known_error": "In our tests on over 100 crystals, our DFT code's and VASP's mean charges of an element differed by 0.01 e in the median, and by about 0.3 e at most, in perchlorates, where our DFT code's match a calculation with all the electrons."}, "notes": ["Sites are numbered by element in the order of the structure's list, and are given only where an element's atoms differ by 0.05 e or more.", "A Bader charge is not an oxidation state: in a salt it's usually smaller, and in an alloy it also counts how the atoms share the space.", "Our own script averages the atoms' charges, and gives any maximum of the density on a bond between two like atoms of a non-metal or metalloid to those atoms.", "Electrons between the atoms, as in an electride, count as an atom's unless the density has a maximum there.", "The remaining notes are on the crystal's structure and ground state.", "r²SCAN can give a metal moments that are too large, or that the real one lacks, and can choose the wrong order."], "structure": {"cell": {"a": 12.482, "b": 9.382, "c": 8.167}, "sites": [["La", "4c", 0.0078, 0.25, 0.0531], ["La", "4c", 0.2125, 0.25, 0.3191], ["La", "4c", 0.2998, 0.25, 0.8386], ["La", "8d", 0.0729, 0.0441, 0.6837], ["Ga", "8d", 0.1729, 0.5095, 0.0512], ["P", "4c", 0.4799, 0.25, 0.0734]], "relaxed_in": "r²SCAN", "starting_structure": "a calculated one from the Alexandria database"}, "values": {"mean_charges_e": {"La": 1.07, "Ga": -1.72, "P": -1.93}, "charges_of_unlike_sites_e": {"La1": 0.97, "La2": 1.2, "La3": 1.15, "La4": 1.02}, "mean_basin_volumes_Å3": {"La": 27.5, "Ga": 35.4, "P": 30.8}}, "ground_state": {"method": "r²SCAN", "program": "our DFT code", "energy_above_hull_meV_per_atom": 53, "magnetic_order": "antiferromagnetic"}, "run_times": {"this_property": ["Our DFT code, r²SCAN single point with Bader charges (32 atoms, 96 k-points, spin-polarised): 8.6 min on 16 vCPUs (Intel Xeon)."]}}